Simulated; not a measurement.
{"formula": "Fr3La(AsO4)2", "space_group": "P-3m1", "property": "refractive index and optical absorption", "method": {"name": "r²SCAN by independent particles, moved to HSE06's gap, without excitons, local fields, phonons or spin–orbit coupling", "program": "dft", "known_error": "In our tests on 54 crystals with direct gaps over 1.2 eV, it missed the refractive index measured below the gap by 3% on average, while Abbe numbers were about a quarter too high, and absorption near the edge was often only half the measured."}, "notes": ["r²SCAN misplaces the f levels of La, so the transitions from or to them are unreliable.", "The remaining notes are on the crystal's structure and ground state.", "Nearly all the compounds of Fr from which the hull is built are copies of like elements' compounds, so a missing competing phase is likelier than usual.", "The gap in r²SCAN is typically 20 to 30% too narrow, by our tests."], "values": {"refractive_index_at_long_wavelengths": 1.74, "electronic_permittivity": 3.04, "refractive_index_at_589_nm": 1.77, "refractive_index_at_589_nm_by_polarisation": {"across c": 1.77, "along c": 1.76}, "birefringence_at_long_wavelengths": 0.012, "birefringence_at_589_nm": 0.013, "abbe_number": 50, "onset_of_direct_absorption_at_1_per_μm_eV": 6.41, "onset_above_band_gap_eV": 0.91, "onset_of_direct_absorption_at_10_per_μm_eV": 6.69, "direct_absorption_at_589_nm_per_μm": 0, "efficiency_of_an_ideal_solar_cell_0.5_μm_thick_by_direct_absorption_percent": 0.0}, "structure": {"cell": {"a": 6.202, "c": 8.795}, "sites": [["Fr", "1a", 0, 0, 0], ["Fr", "2d", "1/3", "2/3", 0.2456], ["La", "1b", 0, 0, 0.5], ["As", "2d", "1/3", "2/3", 0.7213], ["O", "2d", "1/3", "2/3", 0.9108], ["O", "6i", 0.1842, 0.8158, 0.6549]], "relaxed_in": "r²SCAN", "starting_structure": "a guess, made by putting other elements into another crystal's structure, with its cell estimated from like compounds, by learned potentials and a fit to DFT's volumes"}, "ground_state": {"method": "r²SCAN", "program": "dft", "energy_above_hull_meV_per_atom": 0, "magnetic_order": "none"}, "notes_on_the_results": {"notes": ["Every transition is moved up by 0.96 eV, which makes the least direct gap 5.52 eV, as in HSE06. That is also its band gap, to within 0.02 eV.", "The transition across r²SCAN's least direct gap, at Γ, is weak: its Kane energy 2|p|²/m is 0.19 eV, as a mean over polarisations (0.28 across c and 0.00 along c). That is summed over the 2 transitions within about 0.03 eV of the lowest. The first transition at that point whose mean Kane energy is 1 eV or more lies 0.90 eV higher.", "Direct absorption that is under 1 per μm, but can still matter in a thick piece, begins at the least direct gap of 5.52 eV.", "The polarisations' onsets lie close together: their spread, from where one reaches 1 per μm to where all do, is 0.02 eV.", "Up to 13 eV, the mean ε₂, smoothed by 0.1 eV, has peaks of 4.0 at 8.3 eV and 2.6 at 10.5 eV.", "The onsets share the error of HSE06's gap. In our tests on crystals other than halides to which it gave 4 to 6 eV, HSE06 missed 14 measured band gaps by 0.4 eV on average, nearly always too narrow, and 28 edges of absorption by as much, either way."]}, "run_times": {"this_property": ["HSE06 single point with band energies (14 atoms, 18 k-points, bands at 3 k-points): 30 s on 16 vCPUs (Intel Xeon).", "r²SCAN single point with independent-particle optics, 2 runs (14 atoms, 72 k-points): 28 s (1 k-point for the optics, 45 empty bands) and 24 min (68 empty bands, k·p interpolation between the k-points) on 4 vCPUs (Intel Xeon).", "Together these used 1.8 vCPU-hours."]}}